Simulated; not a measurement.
{"formula": "Ca2Ta2O7", "space_group": "C2/m", "property": "Seebeck coefficient against doping and temperature", "of": {"carriers": "electrons"}, "method": {"name": "Boltzmann equation at a constant relaxation time, on r²SCAN's bands with spin–orbit coupling", "program": "The DFT code and BoltzTraP2 26.3.1", "known_error": "In our only tests with gaps over 1 eV in r²SCAN, on three oxides and TiCoSb, whose gaps reach 2.2 eV, it fell short of all 14 measured coefficients, typically by a third."}, "notes": ["BoltzTraP2 interpolated the bands from 216 k-points that symmetry leaves distinct, and misses further points near the edges by about 2 meV.", "Each mass is that of one parabolic band with as many electrons and the same conductivity or Seebeck coefficient.", "The values without an axis are for grains of all orientations side by side. In so low a symmetry the axes are the conductivity's principal ones, which are found anew at each doping and temperature.", "While one sign of carrier conducts, the coefficient depends on how the relaxation time changes with energy, and not on its length. The second set of values has scattering in proportion to the density of states, which in doped crystals missed measurements by more, nearly always falling short, and sometimes had the wrong sign.", "The highest power factor is sought among the dopings of 10¹⁷ to 10²¹ per cm³ that give the coefficient the carriers' own sign, and leave the Fermi level within 0.5 eV of the gap.", "Doping only moves the Fermi level in the static crystal's bands, which is crude at 10²¹ per cm³. Phonon drag and polarons are left out, and whether the crystal can be so doped or so heated isn't calculated.", "The remaining notes are on the crystal's structure and ground state.", "In a wide-gap oxide of Ti, V, Nb, Ta, Mo or W, the gap in r²SCAN is typically 0 to 15% below the measured edge of absorption, by our tests."], "caution": "The crystal's structure or ground state is in some doubt; see the notes after the results.", "structure": {"cell": {"a": 6.709, "b": 9.698, "c": 5.514, "beta": 100.68}, "sites": [["Ca", "4g", 0, 0.3122, 0], ["Ta", "4i", 0.255, 0, 0.3906], ["O", "2c", 0, 0, 0.5], ["O", "4i", 0.4345, 0, 0.707], ["O", "8j", 0.2265, 0.1588, 0.2055]], "relaxed_in": "r²SCAN", "starting_structure": "a calculated one from the Alexandria database"}, "values": {"net_doping_per_cm3": [1e+18, 1e+19, 1e+20, 1e+21], "seebeck_coefficient_microvolt_per_K": {"300 K": [-752, -554, -356, -156], "600 K": [-782, -583, -384, -180], "900 K": [-797, -599, -400, -197]}, "seebeck_coefficient_with_scattering_by_density_of_states_microvolt_per_K": {"300 K": [-719, -521, -325, -138], "600 K": [-769, -571, -372, -170], "900 K": [-799, -603, -404, -205]}, "seebeck_coefficient_by_axis_microvolt_per_K": {"best conducting": {"300 K": [-754, -555, -357, -156], "600 K": [-780, -581, -382, -177], "900 K": [-794, -595, -396, -193]}, "second": {"300 K": [-736, -538, -340, -149], "600 K": [-787, -589, -390, -190], "900 K": [-814, -616, -418, -218]}, "third": {"300 K": [-756, -557, -360, -176], "600 K": [-805, -606, -408, -207], "900 K": [-821, -623, -425, -223]}}, "conductivity_over_relaxation_time_1e18_per_ohm_m_s": {"300 K": [0.0057, 0.057, 0.57, 5.2], "600 K": [0.0037, 0.037, 0.36, 3.3], "900 K": [0.0026, 0.026, 0.25, 2.3]}, "conductivity_over_relaxation_time_by_axis_1e18_per_ohm_m_s": {"best conducting": {"300 K": [0.015, 0.15, 1.5, 14], "600 K": [0.0095, 0.095, 0.94, 8.5], "900 K": [0.0065, 0.065, 0.65, 5.8]}, "second": {"300 K": [0.0014, 0.014, 0.14, 1.2], "600 K": [0.00089, 0.0089, 0.088, 0.79], "900 K": [0.00065, 0.0065, 0.065, 0.6]}, "third": {"300 K": [0.00087, 0.0086, 0.085, 0.76], "600 K": [0.00063, 0.0063, 0.063, 0.59], "900 K": [0.00049, 0.0049, 0.049, 0.46]}}, "fermi_level_above_the_conduction_band_bottom_eV": {"300 K": [-0.17, -0.11, -0.05, 0.02], "600 K": [-0.4, -0.28, -0.16, -0.03], "900 K": [-0.63, -0.45, -0.27, -0.08]}, "conductivity_mass_in_electron_masses": {"300 K": [4.9, 4.9, 5.0, 5.5], "600 K": [7.7, 7.7, 7.8, 8.6], "900 K": [11, 11, 11, 12]}, "seebeck_mass_in_electron_masses": {"300 K": [7.4, 7.4, 7.3, 6.5], "600 K": [4.7, 4.7, 4.6, 4.0], "900 K": [3.5, 3.5, 3.5, 3.1]}, "highest_power_factor_over_relaxation_time_1e10_W_per_m_K2_s": {"300 K": 13, "600 K": 11, "900 K": 8.9}, "doping_at_that_power_factor_per_cm3": {"300 K": 7e+20, "600 K": 8e+20, "900 K": 9e+20}, "seebeck_coefficient_at_that_power_factor_microvolt_per_K": {"300 K": -190, "600 K": -201, "900 K": -204}, "gap_of_these_bands_eV": 5.09}, "ground_state": {"method": "r²SCAN", "program": "dft", "energy_above_hull_meV_per_atom": 58, "magnetic_order": "none"}, "notes_on_the_results": {"notes": ["The bands have a gap of 5.09 eV, against a gap of 5.14 eV without spin–orbit coupling.", "Within 0.3 eV of their bottom, the conduction bands have minima at a point near k = (0.44, 0, −0.51) (2 valleys). Here k is in the reciprocal axes of the conventional cell. Valleys with a barrier of under 15 meV between them count as one.", "The remaining notes are on the crystal's structure and ground state.", "The crystal lies 58 meV per atom above another structure of this formula, one built by analogy with a form of Ca₂Nb₂O₇, in space group P2_1.", "Another structure of this formula, a measured one (COD 1001177) in space group Fd-3m, lies 42 meV per atom below the crystal."]}, "run_times": {"this_property": ["r²SCAN+SOC single point with band energies, 2 runs (11 atoms, 60 k-points): 19 s (bands at 74 k-points) and 33 s (bands at 182 k-points) on 16 vCPUs (AMD EPYC).", "BoltzTraP2, band interpolation and Boltzmann transport (11 atoms, 12 bands, 216 irreducible k-points): 7 s on 4 vCPUs (AMD EPYC).", "BoltzTraP2, band interpolation and search for valleys (11 atoms, 12 bands, 216 irreducible k-points): 3 s on 4 vCPUs (AMD EPYC).", "Together these used 15 vCPU-minutes."]}}